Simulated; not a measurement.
{"formula": "ScMnCuSi2", "space_group": "I-4m2", "property": "magnetocrystalline anisotropy and orbital moments", "method": {"name": "r²SCAN with spin–orbit coupling, in the projected form, by second variation, summed by tetrahedra", "program": "dft", "known_error": "On 20 ferromagnetic metals in our tests, given their measured structures and orders, it had the measured easy direction for 16 and the anisotropy constant within a factor of two for 10, but another order can reverse its sign. r²SCAN has no unique form for spins that can tilt. On 60 random magnets with small cells, in the DFT code but with smearing, older PAW data and coarser k-meshes, the spin–orbit part in its multicollinear form, which we trust less, differed from the projected form's by a median of 21%, and had the other sign for 6. In the projected form, second variation came within 10% of self-consistent runs for 56 of the 58 of those that had both."}, "notes": ["The anisotropy is for 0 K, and includes the dipolar energy. We haven't tested the orbital moments against measurements.", "The remaining notes are on the crystal's structure and ground state.", "r²SCAN can give a metal moments that are too large, or that the real one lacks, and can choose the wrong order."], "values": {"anisotropy_constant_MJ_per_m3": -0.37, "anisotropy_energy_meV_per_magnetic_atom": -0.18, "easy_plane_at_right_angles_to": "c", "direction_is_clear_of_the_k_point_error": true, "field_that_turns_it_out_of_the_plane_T": 1.8, "spin_magnetisation_T": 0.52, "orbital_moments_μB": {"spins along c": {"Mn": 0.01, "Cu": 0.004}, "spins along a": {"Mn": 0.016, "Cu": 0.003}}}, "structure": {"cell": {"a": 3.83, "c": 10.27}, "sites": [["Sc", "2a", 0, 0, 0], ["Mn", "2c", 0, 0.5, 0.25], ["Cu", "2d", 0, 0.5, 0.75], ["Si", "4e", 0, 0, 0.3879]], "relaxed_in": "r²SCAN", "starting_structure": "a calculated one from the Open Quantum Materials Database"}, "ground_state": {"method": "r²SCAN", "program": "dft", "energy_above_hull_meV_per_atom": 63, "magnetic_order": "ferromagnetic"}, "notes_on_the_results": {"notes": ["Spin–orbit coupling is added to the collinear state by second variation. In r²SCAN the spin moments within atomic spheres are Sc 0.09, Mn 3.09, Cu 0.04, Si −0.05 μB.", "The spins lie in the plane at right angles to c. Along c they cost 0.176 meV per magnetic atom more, so K = −0.375 MJ/m³, to within about 0.007 from the k-points and how they are summed.", "In meV per magnetic atom, the energy along a less that along c is made of −0.154 from spin–orbit coupling in second variation with smearing, −0.004 from removing the smearing and −0.018 from the dipolar fields between the atoms (without a sample's shape). Half the change in each element's spin–orbit energy is Sc +0.000, Mn −0.120, Cu −0.033, Si −0.001. That splits what two elements cause together equally between them, and would add up to the first part if second order were exact.", "Orbital moments are means over a site's atoms, projected on orthogonalised (Löwdin) atomic orbitals, in second variation, and positive where parallel to the atom's spin.", "As a magnet it has no easy axis, and so no magnetic hardness.", "The dipolar part is summed over the spin density of the run without spin–orbit coupling. It leaves out each atom's field on itself, taking an atom to be all the points that lie nearest to it.", "In its projected form, r²SCAN sees the spin density only along the direction that is being tested, so a tilt of the spins away from that direction has no exchange field.", "The finest k-mesh has 4,096 points. The directions' energies are summed on it by tetrahedra, which have no smearing but converge more slowly with the k-mesh. The density, the spin and orbital moments and the elements' shares have a Gaussian smearing of 0.1 eV. The PAW data and the cutoff, of 528 eV, are the defaults of the DFT code."]}, "run_times": {"this_property": ["r²SCAN single point (5 atoms, 512 k-points, spin-polarised): 18 s on 4 vCPUs (Intel Xeon).", "NumPy and SciPy, dipolar sum over the spin density: 2 s on 4 vCPUs (Intel Xeon).", "r²SCAN single point with force-theorem magnetic anisotropy, continued from the converged state, 2 runs (5 atoms, 512 k-points, spin-polarised): 40 s and 1.8 min (4,096-point k-mesh for the non-self-consistent bands) on 4 vCPUs (Intel Xeon).", "Together these used 11 vCPU-minutes."]}}